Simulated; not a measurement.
{"formula": "Si", "space_group": "Fd-3m", "property": "point defect", "of": {"defect": "Bi on Si's site"}, "method": {"name": "r²SCAN supercell at one k-point, searched from several starting structures in PBEsol, corrected for its size, and set against HSE06's band edges, with the energies of the states that are stable or nearly so from a larger supercell of 128 atoms", "program": "VASP 6.6.1, with our DFT code for the band edges and the permittivity, and pydefect 0.10.1 for the correction", "known_error": "This sort of defect wasn't checked systematically, but donors' levels deeper than 0.1 eV were 0.4 eV from measured ones on average, and anion vacancies' 0.6 eV; formation energies were 0.5 eV off for Schottky and Frenkel pairs, nearly all in halides, and a like calculation of neutral oxygen vacancies was 0.8 eV off; those tests had no larger supercell."}, "notes": ["Charges from +1 to −1 were calculated, in a supercell of 54 atoms whose images lie 11.5 Å apart. There, at one mean-value k-point, away from Γ, VASP relaxed eight defect structures with PBEsol, and then, with r²SCAN, the best at each charge that the defect held. A relaxation stops, often at its first step in the second functional, once it is predicted to gain under 4 meV more in the first or 8 meV in the second, and that gain is counted. One that runs out of steps may have up to 50 meV left. The size correction (after Kumagai and Oba) uses a static permittivity of 11.7.", "Spin–orbit coupling is left out, and could move a level in the 6p shell of Bi by half an eV or more, though hardly one in its 6s shell.", "A DX centre isn't ruled out, since the search has missed that deep state of charge −1 in other such donors. Only the nearest neighbours are listed, so longer bonds may be left out."], "caution": "Some of these results are doubtful; see the notes after them.", "structure": {"origin_choice": 2, "cell": {"a": 5.444}, "sites": [["Si", "8a", 0.125, 0.125, 0.125]], "relaxed_in": "r²SCAN", "starting_structure": "a measured one from the Crystallography Open Database"}, "values": {"host_band_gap_eV": 1.15, "stable_charges": [1, 0], "further_charges_may_be_stable": true, "transition_levels": [{"charges": "+1/0", "above_valence_band_eV": 1.12, "below_conduction_band_eV": 0.03, "kind": "shallow donor"}], "formation_energy_with_fermi_level_at_valence_band_top_eV": {"+1": 0.91, "0": 2.03}, "formation_energy_with_fermi_level_in_mid_gap_eV": 1.48, "growth_for_these_energies": {"favours_the_defect": "most", "chemical_potentials_from_elements_at_0_K_eV": {"Bi": 0.0, "Si": 0.0}, "in_equilibrium_with": ["elemental Bi"]}}, "measured": ["Measured on Si (Fd-3m): defect level below the conduction band 69 meV (for Bi, donor ground state).", "Measured on Si (Fd-3m): defect level below the conduction band 0.069 eV (for Bi, donor, ground state).", "Measured on Si (Fd-3m): defect level below the conduction band 0.071 eV (for Bi, donor, substitutional, 1s(A1) ground state).", "Measured on Si (Fd-3m): defect level below the conduction band 69 meV, or 0.069 eV (for Bi, donor ground state).", "Measured on Si (Fd-3m): defect level below the conduction band 0.071 eV (for Bi, donor, ionization energy)."], "ground_state": {"method": "r²SCAN", "program": "our DFT code", "energy_above_hull_meV_per_atom": 0, "magnetic_order": "none"}, "notes_on_the_results": {"notes": ["Aligned by the mean electrostatic potential, HSE06's valence-band top lies 0.27 eV below r²SCAN's, and its conduction-band bottom 0.09 eV above r²SCAN's, whose gap is 0.79 eV with the supercell's settings. Unless it is said below, a deep level stays put while those edges move, so its depth changes by that edge's shift.", "With r²SCAN, VASP also relaxed the states that are stable or nearly so in a larger supercell, of 128 atoms whose images lie 15.4 Å apart, and corrected them likewise. That changed their energies by −0.06 eV at +1 and −0.12 eV at 0. The results include those changes, while the structures and any other state's energy are the first cell's. Counting from the valence-band top, the first cell alone gave (+1/0) shallow, about 0.028 eV from the conduction-band bottom by a hydrogen-like model.", "The level (+1/0) is shallow: no deeper state of its electron was found by a search that began in PBEsol, and a hydrogen-like model with a calculated band mass of 0.28 free-electron masses binds it by roughly 0.028 eV.", "At a charge of +1, it has 4 Si at 2.61 Å, where Si had 4 Si at 2.36 Å.", "With the Fermi level at the valence-band top, the formation energy is 3.74 eV at a charge of −1. By these runs that charge is never stable, and in a larger cell the defect may not keep it.", "The remaining notes are on the crystal's structure and ground state.", "At its size, the gap in r²SCAN is typically 20 to 40% too narrow, by our tests, and can be under half the real one."]}, "run_times": {"this_property": ["Our DFT code, r²SCAN single point (2 atoms, 6×6×6 k-mesh): 5 s on 4 vCPUs (Intel Xeon).", "Our DFT code, HSE06 single point with band energies (2 atoms, 7×7×7 k-mesh, bands at 3 k-points): 4 s on 16 vCPUs (Intel Xeon).", "Our DFT code, r²SCAN single point with band energies (2 atoms, 432 k-points, bands at 4 k-points): 5 s on 4 vCPUs (Intel Xeon).", "Our DFT code, r²SCAN DFPT Γ-point phonons, permittivity and Born charges with their ground state (2 atoms, 7×7×7 k-mesh, 12×12×12 k-mesh for the density and further k-points of its own for the field's response): 14 s on 4 vCPUs (Intel Xeon).", "pydefect, finite-size charge corrections, 9 runs: 2 to 3 s each on 4 vCPUs (Intel Xeon), summing to 19 s.", "Its runs, timed or not, include those on the perfect crystal, and any on an element, but not those behind its hull of competing phases."]}}